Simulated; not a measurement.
{"formula": "C14H13BrN2PdS", "space_group": "P-1", "property": "band gap", "method": {"name": "HSE06, without phonons or spin–orbit coupling, but for the values that name the coupling", "program": "dft", "known_error": ""}, "notes": ["Coordinates of k are in the reciprocal axes of the conventional cell."], "structure": {"cell": {"a": 7.158, "b": 8.888, "c": 11.253, "alpha": 106.02, "beta": 93.71, "gamma": 98.32}, "sites": [["N", "2i", 0.2197, 0.0805, 0.0251], ["N", "2i", 0.2613, 0.9414, 0.9885], ["H", "2i", 0.0407, 0.169, 0.564], ["H", "2i", 0.0981, 0.3718, 0.5719], ["H", "2i", 0.1081, 0.4338, 0.378], ["H", "2i", 0.0658, 0.4769, 0.8729], ["H", "2i", 0.1427, 0.3555, 0.1529], ["H", "2i", 0.2227, 0.9803, 0.3993], ["H", "2i", 0.2153, 0.3864, 0.9566], ["H", "2i", 0.2799, 0.2616, 0.5912], ["H", "2i", 0.2399, 0.0817, 0.8061], ["H", "2i", 0.2461, 0.3757, 0.7994], ["H", "2i", 0.2953, 0.9608, 0.5873], ["H", "2i", 0.3759, 0.6912, 0.5226], ["H", "2i", 0.419, 0.5459, 0.6797], ["Pd", "2i", 0.2895, 0.8174, 0.1087], ["C", "2i", 0.1428, 0.2566, 0.5394], ["C", "2i", 0.1375, 0.3163, 0.3329], ["C", "2i", 0.1593, 0.211, 0.4028], ["C", "2i", 0.1547, 0.2728, 0.2068], ["C", "2i", 0.2012, 0.0602, 0.344], ["C", "2i", 0.1953, 0.122, 0.1492], ["C", "2i", 0.2192, 0.0126, 0.2185], ["C", "2i", 0.2073, 0.4489, 0.8859], ["C", "2i", 0.2777, 0.9646, 0.7767], ["C", "2i", 0.2937, 0.8802, 0.8639], ["C", "2i", 0.3061, 0.8951, 0.6548], ["C", "2i", 0.3438, 0.7283, 0.8281], ["C", "2i", 0.3524, 0.7432, 0.6185], ["C", "2i", 0.3741, 0.6609, 0.7054], ["S", "2i", 0.3847, 0.6275, 0.9415], ["Br", "2i", 0.3336, 0.6865, 0.27]], "relaxed_in": "r²SCAN+rVV10", "starting_structure": "a measured one from the Crystallography Open Database"}, "values": {"band_gap_eV": 2.3, "gap_type": "direct", "valence_top_at": "Γ", "conduction_bottom_at": "Γ", "least_direct_gap_eV": 2.3, "band_gap_with_spin_orbit_eV": 2.29}, "ground_state": {"method": "r²SCAN+rVV10", "program": "dft", "energy_above_hull_meV_per_atom": 255, "band_gap_eV": 1.6, "magnetic_order": "none"}, "notes_on_the_results": {"notes": ["The valence bands are as high at the zone-boundary point k = (0, 0, 0.5), to within 0.01 eV.", "The gap with spin–orbit coupling is HSE06's, less the 0.01 eV that the coupling takes from the gap in r²SCAN on this structure."]}, "run_times": {"this_property": ["HSE06 single point with band energies (64 atoms, 18 k-points, bands at 7 k-points): 43 s on 32 vCPUs (Intel Xeon).", "r²SCAN single point, 2 runs (64 atoms): 7 s (18 k-points) and 20 s (72 k-points) on 16 vCPUs (AMD EPYC).", "r²SCAN single point with band energies, 3 runs (64 atoms, 18 k-points): from 8 s (bands at 15 k-points) to 33 s (bands at 30 k-points) on 16 vCPUs, summing to 65 s.", "r²SCAN+SOC single point with band energies (64 atoms, 18 k-points, with a search for the band edges over many further k-points): 26 s on 16 vCPUs (AMD EPYC).", "Together these used 54 vCPU-minutes.", "Of these, the runs added for a study of the band edges with spin–orbit coupling (methods run: r²SCAN, r²SCAN+SOC) used 31 vCPU-minutes.", "A calculation may also rest on runs that weren't added for it."]}}